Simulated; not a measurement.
{"formula": "Pb4I3Br5", "space_group": "P3m1", "property": "relaxed structure and formation energy", "method": {"name": "r²SCAN+rVV10", "program": "dft", "known_error": "On layered crystals in our tests, it missed measured formation enthalpies by 0.08 eV per atom and volumes by 1.9% on average. Its competing phases and elements may have used any of our builds. Put on one zero, their energies agreed within 0.13 meV per atom in nine of ten, but about one magnetic run in fifty ended in another state."}, "notes": ["The values with spin–orbit coupling rest on a further run, with no atom moved. All the others leave it out. In our tests on four compounds of Pb, formation energies lay 0.12 eV per atom below measured enthalpies on average without the coupling, and 0.03 below with it.", "The hull is built from a list of measured and predicted phases of these elements, in the same method. Most of those were relaxed by a learned potential and then loosely by DFT, which in a few left the potential's cell as it was.", "Without spin–orbit coupling, which lowers free atoms of Tl, Pb, Bi and Po, the cohesive energy is too high.", "A label such as Pb1 counts that element's sites, in the structure's order.", "The formation energy is relative to fcc Pb, solid I₂ and solid Br₂.", "Without spin–orbit coupling, the gap in r²SCAN+rVV10 of a halide of Tl or Pb is typically about 10% too narrow.", "With spin–orbit coupling a gap in r²SCAN+rVV10 is usually too narrow, so it needn't be nearer the real one than the gap without."], "values": {"formation_energy_eV_per_atom": -0.908, "energy_above_hull_meV_per_atom": 28, "cohesive_energy_eV_per_atom": 2.92, "band_gap_eV": 2.55, "gap_is_direct": true, "least_direct_gap_eV": 2.55, "density_g_per_cm3": 5.9, "volume_Å3_per_atom": 37.71, "magnetic_order": "none", "formation_energy_with_spin_orbit_eV_per_atom": -0.816, "band_gap_with_spin_orbit_eV": 1.88, "least_direct_gap_with_spin_orbit_eV": 1.89, "dimensions_of_bonding": 2, "is_polar": true, "nearest_neighbours_Å": {"Pb–Br": 3.05, "Pb–I": 3.22}, "neighbours": {"Pb1, Pb3 and Pb4": "3 Br at 3.05 Å and 3 I at 3.22 to 3.23 Å [PbBr₃I₃ octahedron, angles 88 to 94°]", "Pb2": "6 Br (3 at 3.05 and 3 at 3.06 Å) [PbBr₆ octahedron, angles 86 to 94°]", "I1, I2 and I3": "3 Pb at 3.22 to 3.23 Å", "Br1, Br2, Br3, Br4 and Br5": "3 Pb at 3.05 to 3.06 Å"}, "lowest_mixture_of_other_formulas": [{"formula": "PbIBr", "space_group": "Pnma", "share_of_atoms": 0.75, "formation_energy_eV_per_atom": -0.896, "structure_is_from": "the Materials Project"}, {"formula": "PbBr2", "space_group": "Pnma", "share_of_atoms": 0.25, "formation_energy_eV_per_atom": -1.055, "structure_is_from": "the Materials Project"}], "energy_above_that_mixture_meV_per_atom": 28}, "structure": {"cell": {"a": 4.474, "c": 26.113}, "sites": [["Pb", "1a", 0, 0, 0], ["Pb", "1a", 0, 0, 0.2559], ["Pb", "1b", "1/3", "2/3", 0.4897], ["Pb", "1b", "1/3", "2/3", 0.745], ["I", "1a", 0, 0, 0.5637], ["I", "1a", 0, 0, 0.8189], ["I", "1b", "1/3", "2/3", 0.074], ["Br", "1b", "1/3", "2/3", 0.3177], ["Br", "1c", "2/3", "1/3", 0.1933], ["Br", "1c", "2/3", "1/3", 0.4278], ["Br", "1c", "2/3", "1/3", 0.6828], ["Br", "1c", "2/3", "1/3", 0.938]], "relaxed_in": "r²SCAN+rVV10", "before_relaxation": {"source": "a calculated one from the Open Quantum Materials Database", "space_group": "P3m1", "cell": {"a": 4.54, "c": 28.071}, "sites": [["Pb", "1a", 0, 0, 0], ["Pb", "1a", 0, 0, 0.2539], ["Pb", "1b", "1/3", "2/3", 0.4994], ["Pb", "1b", "1/3", "2/3", 0.7499], ["I", "1a", 0, 0, 0.5683], ["I", "1a", 0, 0, 0.8185], ["I", "1b", "1/3", "2/3", 0.0688], ["Br", "1b", "1/3", "2/3", 0.3117], ["Br", "1c", "2/3", "1/3", 0.1958], ["Br", "1c", "2/3", "1/3", 0.4415], ["Br", "1c", "2/3", "1/3", 0.6919], ["Br", "1c", "2/3", "1/3", 0.9421]]}}, "notes_on_the_results": {"notes": ["DFT reaches this structure both by itself and after a learned potential has taken the relaxation's first steps. No distortion of lower symmetry was looked for, except any that an order of spins or orbitals brings, so the crystal may be unstable against one.", "Through their 3 I and 3 Br, Pb1, Pb3 and Pb4 each share edges with 6 Pb. Through its 6 Br, Pb2 shares edges with 6 Pb.", "The strongest bonds, judged by their lengths, form layers, and the shortest contact between those is Br–Br at 3.86 Å.", "No moments survive from a start with parallel spins.", "The band gap is direct, at Γ."]}, "run_times": {"relaxation_and_ground_state": ["The learned potential PET-MAD, first guess at the structure, which DFT may not use (12 atoms): 13 s on 4 vCPUs (AMD EPYC).", "r²SCAN+rVV10 single point, 3 runs (12 atoms, 25 k-points): from 13 s to 27 s (spin-polarised) on 4 vCPUs (Intel Xeon), summing to 66 s.", "r²SCAN+rVV10 relaxation, 3 runs (12 atoms, 25 k-points): from 18 s (4 steps) to 30 s (6 steps) on 4 vCPUs (Intel Xeon), summing to 73 s.", "r²SCAN+rVV10 relaxation (12 atoms, 144 k-points, 2 steps): 11 s on 16 vCPUs (Intel Xeon).", "r²SCAN+rVV10 single point with band energies (12 atoms, 25 k-points, bands at 26 k-points): 9 s on 16 vCPUs (Intel Xeon).", "r²SCAN+rVV10 single point with band energies (12 atoms, 25 k-points, bands at 14 k-points): 24 s on 4 vCPUs (Intel Xeon).", "r²SCAN+rVV10+SOC single point with band energies, 2 runs (12 atoms, 25 k-points): 12 s (with a search for the band edges over many further k-points) and 14 s (bands at 10 k-points) on 16 vCPUs (Intel Xeon).", "Together these used 24 vCPU-minutes."]}}